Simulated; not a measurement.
{"formula": "Ta6Mo5Ir", "space_group": "Immm", "property": "relaxed structure and formation energy", "method": {"name": "r²SCAN", "program": "dft", "known_error": "On alloys and other crystals with few anions or none in our tests, it missed measured formation enthalpies by 0.05 eV per atom and volumes by 1.5% on average. Its competing phases and elements may have used any of our builds. Put on one zero, their energies agreed within 0.13 meV per atom in nine of ten, but about one magnetic run in fifty ended in another state."}, "notes": ["A learned potential took the relaxation's first steps, and DFT finished it. No distortion of lower symmetry was looked for, except any that an order of spins or orbitals brings, so the crystal may be unstable against one.", "The values with spin–orbit coupling rest on a further run, with no atom moved. All the others leave it out.", "The hull is built from a list of measured and predicted phases of these elements, in the same method. Most of those were relaxed by a learned potential and then loosely by DFT, which in a few left the potential's cell as it was.", "In our tests the cohesive energies of 22 transition metals missed by 0.4 eV per atom on average, and a compound carries its elements' errors in proportion.", "The states at the Fermi level are averaged over about 0.1 eV.", "A label such as Ta1 counts that element's sites, in the structure's order.", "The formation energy is relative to bcc Ta, bcc Mo and fcc Ir.", "Our list of phases has no other structure of this formula, so none was compared."], "structure": {"cell": {"a": 4.539, "b": 6.407, "c": 13.626}, "sites": [["Ta", "4g", 0, 0.2472, 0], ["Ta", "8l", 0, 0.2515, 0.3326], ["Mo", "2b", 0, 0.5, 0.5], ["Mo", "4i", 0, 0, 0.1668], ["Mo", "4j", 0.5, 0, 0.3357], ["Ir", "2c", 0.5, 0.5, 0]], "relaxed_in": "r²SCAN", "before_relaxation": {"source": "a calculated one from the Alexandria database", "space_group": "Immm", "cell": {"a": 4.556, "b": 6.432, "c": 13.704}, "sites": [["Ta", "4g", 0, 0.2469, 0], ["Ta", "8l", 0, 0.2515, 0.3325], ["Mo", "2b", 0, 0.5, 0.5], ["Mo", "4i", 0, 0, 0.1671], ["Mo", "4j", 0.5, 0, 0.3356], ["Ir", "2c", 0.5, 0.5, 0]]}}, "values": {"formation_energy_eV_per_atom": -0.337, "energy_above_hull_meV_per_atom": 0, "cohesive_energy_eV_per_atom": 7.25, "band_gap_eV": 0.0, "states_at_fermi_level_per_eV_per_atom": 0.5, "unenhanced_sommerfeld_coefficient_mJ_per_K2_per_mol_of_atoms": 1.17, "density_g_per_cm3": 14.73, "volume_Å3_per_atom": 16.51, "magnetic_order": "none", "formation_energy_with_spin_orbit_eV_per_atom": -0.347, "band_gap_with_spin_orbit_eV": 0.0, "states_at_fermi_level_with_spin_orbit_per_eV_per_atom": 0.5, "dimensions_of_bonding": 3, "is_polar": false, "nearest_neighbours_Å": {"Ta–Mo": 2.76, "Ta–Ir": 2.79}, "neighbours": {"Ta1": "6 Mo (2 at 2.76 and 4 at 2.77 Å), 2 Ir at 2.79 Å and 6 Ta (1 at 3.17, 4 at 3.22 and 1 at 3.24 Å)", "Ta2": "7 Mo (3 at 2.77, 3 at 2.78 and 1 at 2.79 Å), 1 Ir at 2.79 Å and 6 Ta (1 at 3.18, 2 at 3.20 and 3 at 3.22 Å)", "Mo1": "8 Ta (4 at 2.77 and 4 at 2.78 Å), 2 Ir at 3.20 Å and 4 Mo at 3.21 Å", "Mo2": "8 Ta at 2.77 Å and 6 Mo (2 at 3.20, 2 at 3.21 and 2 at 3.23 Å)", "Mo3": "8 Ta (2 at 2.76, 4 at 2.78 and 2 at 2.79 Å), 2 Ir at 3.19 Å and 4 Mo (2 at 3.20 and 2 at 3.23 Å)", "Ir": "8 Ta at 2.79 Å and 6 Mo (4 at 3.19 and 2 at 3.20 Å)"}, "lowest_mixture_of_other_formulas": [{"formula": "Ta2Mo3", "space_group": "I4/mmm", "share_of_atoms": 0.556, "formation_energy_eV_per_atom": -0.199, "structure_is_from": "Alexandria"}, {"formula": "Ta3Ir", "space_group": "Pm-3n", "share_of_atoms": 0.222, "formation_energy_eV_per_atom": -0.542, "structure_is_by_analogy": true}, {"formula": "Ta4Mo3Ir", "space_group": "Pmmm", "share_of_atoms": 0.222, "formation_energy_eV_per_atom": -0.361, "structure_is_from": "Alexandria"}], "energy_above_that_mixture_meV_per_atom": -26}, "notes_on_the_results": {"notes": ["The relaxed crystal is itself among the listed phases, one from Alexandria.", "No lower state came from starting with parallel or opposed spins."]}, "run_times": {"relaxation_and_ground_state": ["The learned potential PET-MAD, first guess at the structure, which DFT may not use (12 atoms): 12 s on 4 vCPUs (Intel Xeon).", "r²SCAN single point, 7 runs (12 atoms): from 7 s (160 k-points, light settings) to 22 s (48 k-points, spin-polarised) on 4 vCPUs, summing to 90 s.", "r²SCAN single point, 3 runs (12 atoms): from 3 s (480 k-points) to 3 s (160 k-points, spin-polarised, light settings) on one H100 GPU, summing to 9 s.", "r²SCAN single point (24 atoms, 80 k-points, spin-polarised, light settings): 22 s on 16 vCPUs (AMD EPYC).", "r²SCAN relaxation (12 atoms, 192 k-points, 5 steps): 14 s on 16 vCPUs (AMD EPYC).", "r²SCAN relaxation (12 atoms, 480 k-points, 4 steps): 30 s on 4 vCPUs (AMD EPYC).", "r²SCAN single point with band energies (12 atoms, 240 k-points, bands at 194 k-points): 31 s on 4 vCPUs (Intel Xeon 6975P-C).", "r²SCAN single point with density of states (12 atoms, 135 k-points, 1,080-point k-mesh for the density of states): 93 s on 4 vCPUs (AMD EPYC 7R43).", "r²SCAN+SOC single point with density of states (12 atoms, 135 k-points, 1,080-point k-mesh for the density of states): 4 s on one H100 GPU.", "Together these used 27 vCPU-minutes and 12 s of an H100."]}}